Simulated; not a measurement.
{"formula": "Zr4Ir7Ga6", "space_group": "Im-3m", "property": "Mössbauer parameters", "of": {"nucleus": "193Ir"}, "method": {"name": "r²SCAN", "program": "dft", "known_error": "These runs use the DFT code's usual PAW data, as the ground state did."}, "notes": ["The hyperfine field rests on the calculated magnetic order, leaves out its orbital and dipolar parts, which can be as large, and isn't given as a value. It has hardly been tested at this nucleus, and may be several times off.", "Spin–orbit coupling is left out, which can move the gradients at and beside Ir. In our tests it moved some heavy elements' by next to nothing, and Bi's in Bi₂Se₃ by over half.", "The gradients are those of the magnetic state, whose order, uneven filling of the orbitals or slight distortion can give a site a gradient or an asymmetry that the structure's symmetry forbids.", "The line was fitted to shifts from −2.26 to +0.26 mm/s, so one outside that range may be further off."], "caution": "The crystal's structure or ground state is in some doubt; see the notes after the results.", "structure": {"cell": {"a": 8.179}, "sites": [["Zr", "8c", 0.25, 0.25, 0.25], ["Ir", "2a", 0, 0, 0], ["Ir", "12d", 0.25, 0, 0.5], ["Ga", "12e", 0.3078, 0, 0]], "relaxed_in": "r²SCAN", "starting_structure": "a calculated one from the Alexandria database"}, "values": {"sites": {"Ir1": {"isomer_shift_mm_per_s": -0.48, "quadrupole_splitting_mm_per_s": 0, "contact_hyperfine_field_T": null}, "Ir2": {"isomer_shift_mm_per_s": 0.29, "quadrupole_splitting_mm_per_s": 0.99, "Vzz_1e21_V_per_m2": 6.43, "asymmetry": 0, "Vzz_axis": "along ⟨100⟩", "contact_hyperfine_field_T": null}}, "mean_isomer_shift_mm_per_s": 0.18}, "ground_state": {"method": "r²SCAN", "program": "dft", "energy_above_hull_meV_per_atom": 5, "magnetic_order": "ferromagnetic", "kind_of_order_is_decided_in_this_method": false}, "notes_on_the_results": {"notes": ["The parameters are for atoms at rest. Velocities are for the γ ray of 73 keV. The splitting has the sign of eQVzz, for the ground level's tabulated quadrupole moment Q of +751 mb (Stone, IAEA, INDC(NDS)-0833, 2021). A site's number counts its element's sites in the structure's order.", "At Ir1 the calculation gives a contact hyperfine field of −3.0 T, counted as positive along the crystal's net spin moment.", "At Ir2 the calculation gives a contact hyperfine field of +10.1 T, counted as positive along the crystal's net spin moment.", "By Löwdin's projections in the DFT code, Ir1's d orbitals hold 8.07 electrons; Ir2's d orbitals hold 7.98 electrons, and dxy + dx²−y² − (dxz + dyz)/2 − dz² is +0.13, with z along the axis of Vzz. These counts move charge from anions to cations, so they compare only between sites with like neighbours, and to about 0.03 electron. A positive imbalance makes Vzz more positive, but uneven p orbitals, which aren't counted, often outweigh it.", "The isomer shift is against Ir metal, from the density at the nucleus by a straight line that is fitted to the measured shifts of 7 sites. So few sites make the known error itself unsure, and five of them are complex ions, which we calculated in salts of our own choice.", "The remaining notes are on the crystal's structure and ground state.", "The magnetic order is undecided, since the lowest states are too close to rank with confidence. DFT often gives a metal weak moments that the real one lacks, so this one's may not be real.", "The moments vanish in a run with spin–orbit coupling, so the magnetic order that is given may exist only without it."]}, "run_times": {"this_property": ["r²SCAN single point with electric field gradients (17 atoms, 9×9×9 k-mesh, spin-polarised): 3.6 min on 4 vCPUs (Intel Xeon).", "r²SCAN single point with electric field gradients on a coarser k-mesh as a check (17 atoms, 7×7×7 k-mesh, spin-polarised): 2.2 min on 4 vCPUs (Intel Xeon).", "r²SCAN single point (17 atoms, 7×7×7 k-mesh, spin-polarised): 25 s on 16 vCPUs (AMD EPYC).", "Together these used 30 vCPU-minutes."]}}